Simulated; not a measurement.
{"material": "amorphous Hf₀.₅Zr₀.₅O₁.₂₂N₀.₅₂ on GaN", "family": "amorphous insulators on GaN and silicon carbide", "design": {"channel": "GaN", "host": "Hf", "guest": "Zr", "share": 0.5, "nitrogen": 0.3}, "what": "one cell of amorphous Hf₀.₅Zr₀.₅O₁.₂₂N₀.₅₂", "formula": "Hf19Zr19N20O46", "method": "Quenched from the melt with the learned potential PET-MAD, which also gave the vibrations, and relaxed with its cell in r²SCAN (our DFT code). The gap with vibrations is from one snapshot, so its difference from the gap at rest is noisy. A gap is at Γ. It passes over one filled level for every 20 anions, and up to as many empty ones that are spread over fewer than ten atoms. The optical permittivity is from r²SCAN in VASP.", "check_against_measurements": {"summary": "Barriers for holes were compared with 18 photoemission values from three groups, mostly of simple oxides on GaN. A change of insulator within one group's values was 0.63 eV off, against 1.03 eV for predicting no change, but among the metal oxides alone it was hardly better than predicting no change. Barriers for electrons failed the same check (1.6 eV off, no better than no change), and oxynitrides, the interface's own dipole and the other properties are unchecked.", "properties": {"barrier for holes": {"bar": "missed, with an error in a change of 0.63 eV, where 0.5 was allowed and predicting no change gives 1.03", "least_change_taken_as_resolved": "0.65 eV"}}, "failed": {"barrier for electrons": "an error in a change of 1.63 eV, against a bar of 0.50 and 1.60 for predicting no change"}}, "known_limit": "Against 12 measured cases on GaN and SiC, ten of this method's conduction edges were within about 0.8 eV, as often high as low. MgO's was about 3 eV too low, and that of an oxide of Al and Ti 1.5 eV too high. So a change in the barrier for electrons between insulators was no better than predicting none.", "caveats": ["By our own rule, a cell is partly crystallised if its cations' strongest Bragg peak is over half a perfect crystal's. Glassy ones have 0.15 to 0.4 of it, and some lie between.", "The hybrid's gaps of these glasses can miss those of real films by about 2 eV either way. Silica's is 9.9 eV against a measured 8.9 (Afanas'ev and Stesmans, 2000), and MgO's barriers on GaN are 2.3 eV for holes and 0.1 for electrons, against a measured 1.2 and 2.8 (Supardan and colleagues, 2019)."], "quench_ps": 13.8, "partly_crystallised": false, "density_g_cm3": 7.67, "optical_permittivity_zz": 5.476, "gap_ev": {"r2scan": 3.134, "hse06": 3.937, "dielectric_dependent_pbe0": 4.152, "dielectric_dependent_pbe0_with_vibrations": 4.12}, "cations": {"Hf": {"anions_around": 6.316, "median_bond_angstrom": 2.143}, "Zr": {"anions_around": 6.316, "median_bond_angstrom": 2.142}}, "largest_force_left_ev_angstrom": 0.027, "structure_from_learned_potential": {"lattice_angstrom": [[11.03, 0.0, 0.0], [0.0, 11.03, 0.0], [0.0, 0.0, 11.03]], "sites_fractional": [["N", 0.7135, 0.7604, 0.4255], ["Hf", 0.3818, 0.2052, 0.1953], ["Hf", 0.5665, 0.8481, 0.5441], ["O", 0.0816, 0.445, 0.9606], ["Hf", 0.5904, 0.9586, 0.1454], ["O", 0.1427, 0.5959, 0.4762], ["O", 0.5906, 0.3836, 0.4044], ["Hf", 0.728, 0.3247, 0.9776], ["O", 0.1241, 0.1303, 0.9274], ["O", 0.7781, 0.531, 0.3399], ["Zr", 0.9112, 0.3239, 0.6658], ["O", 0.0165, 0.542, 0.3106], ["N", 0.2846, 0.8726, 0.9232], ["O", 0.2537, 0.5956, 0.2297], ["Zr", 0.2181, 0.1834, 0.7487], ["Hf", 0.4235, 0.7127, 0.286], ["O", 0.4491, 0.1479, 0.3681], ["O", 0.9735, 0.764, 0.6281], ["Zr", 0.7789, 0.0445, 0.6624], ["O", 0.1597, 0.0265, 0.427], ["O", 0.9232, 0.7097, 0.1727], ["Hf", 0.6399, 0.1729, 0.4329], ["N", 0.373, 0.0892, 0.7981], ["O", 0.5225, 0.2277, 0.5737], ["N", 0.6756, 0.0066, 0.4975], ["O", 0.4193, 0.7468, 0.1022], ["O", 0.2672, 0.2689, 0.0648], ["O", 0.2061, 0.7978, 0.631], ["O", 0.8174, 0.9683, 0.0064], ["O", 0.6764, 0.1578, 0.0251], ["Zr", 0.3203, 0.9169, 0.7432], ["Zr", 0.8237, 0.9116, 0.4111], ["Zr", 0.821, 0.141, 0.1661], ["O", 0.4547, 0.0749, 0.0845], ["O", 0.7533, 0.2407, 0.5753], ["N", 0.1432, 0.8195, 0.1308], ["O", 0.9222, 0.9941, 0.5464], ["Zr", 0.7613, 0.5676, 0.7658], ["N", 0.9179, 0.1541, 0.7363], ["Hf", 0.6179, 0.3094, 0.708], ["O", 0.6698, 0.4921, 0.0357], ["O", 0.8636, 0.9242, 0.787], ["N", 0.0655, 0.3248, 0.2256], ["N", 0.0152, 0.0544, 0.1473], ["O", 0.2665, 0.7905, 0.3777], ["Zr", 0.9579, 0.6078, 0.5157], ["Hf", 0.3964, 0.3812, 0.9726], ["O", 0.2633, 0.2803, 0.3301], ["Zr", 0.3437, 0.9743, 0.3778], ["Zr", 0.9451, 0.069, 0.8915], ["Hf", 0.1481, 0.4836, 0.7936], ["O", 0.5758, 0.9374, 0.9484], ["Zr", 0.7504, 0.7005, 0.2495], ["Zr", 0.2598, 0.7161, 0.0088], ["N", 0.477, 0.3516, 0.1464], ["Hf", 0.5257, 0.1112, 0.9035], ["O", 0.2937, 0.5542, 0.6932], ["O", 0.6556, 0.101, 0.2543], ["Zr", 0.0817, 0.2917, 0.0406], ["Zr", 0.3823, 0.301, 0.4791], ["N", 0.7812, 0.3297, 0.175], ["N", 0.4875, 0.8892, 0.2883], ["N", 0.5833, 0.4927, 0.66], ["N", 0.991, 0.8034, 0.4007], ["Zr", 0.0042, 0.7638, 0.8039], ["Hf", 0.097, 0.7145, 0.2809], ["O", 0.1399, 0.661, 0.8715], ["O", 0.9431, 0.4113, 0.4968], ["Hf", 0.905, 0.3761, 0.313], ["O", 0.2779, 0.3479, 0.8356], ["O", 0.6604, 0.8743, 0.7004], ["Hf", 0.0807, 0.9066, 0.5429], ["Hf", 0.9468, 0.879, 0.1076], ["Zr", 0.6238, 0.4265, 0.223], ["Hf", 0.1928, 0.9858, 0.046], ["Hf", 0.631, 0.5617, 0.4773], ["Hf", 0.5581, 0.6394, 0.0335], ["N", 0.5427, 0.3104, 0.8839], ["N", 0.6212, 0.6716, 0.8548], ["N", 0.576, 0.6098, 0.2364], ["O", 0.6736, 0.7802, 0.085], ["Hf", 0.0794, 0.1422, 0.2986], ["O", 0.8537, 0.6999, 0.8752], ["N", 0.3978, 0.5654, 0.9431], ["Zr", 0.3023, 0.6646, 0.5466], ["N", 0.482, 0.6793, 0.473], ["N", 0.8994, 0.1786, 0.3398], ["O", 0.9027, 0.2271, 0.9949], ["O", 0.7965, 0.9119, 0.2296], ["Hf", 0.7143, 0.8425, 0.878], ["O", 0.157, 0.0079, 0.6971], ["O", 0.3328, 0.4747, 0.4503], ["O", 0.4089, 0.9482, 0.5453], ["O", 0.652, 0.1248, 0.7712], ["Zr", 0.1887, 0.4585, 0.3303], ["O", 0.4341, 0.7637, 0.6908], ["O", 0.2548, 0.0553, 0.2119], ["Zr", 0.4688, 0.5994, 0.7653], ["O", 0.262, 0.2327, 0.5808], ["O", 0.0858, 0.3295, 0.7175], ["O", 0.0358, 0.9009, 0.9376], ["O", 0.7815, 0.5931, 0.5863], ["O", 0.9822, 0.5452, 0.7081], ["N", 0.7808, 0.3841, 0.7976]]}, "structure_after_r2scan": {"lattice_angstrom": [[10.899, -0.113, 0.122], [-0.113, 10.969, -0.241], [0.122, -0.241, 11.129]], "sites_fractional": [["N", 0.7119, 0.7628, 0.4224], ["Hf", 0.382, 0.2108, 0.196], ["Hf", 0.5654, 0.8528, 0.5422], ["O", 0.0825, 0.438, 0.9758], ["Hf", 0.5434, 0.9347, 0.1361], ["O", 0.1261, 0.5906, 0.4977], ["O", 0.5794, 0.3945, 0.3976], ["Hf", 0.7251, 0.3259, 0.9772], ["O", 0.1305, 0.1389, 0.9267], ["O", 0.7814, 0.5333, 0.35], ["Zr", 0.9155, 0.3265, 0.6639], ["O", 0.0138, 0.5341, 0.3062], ["N", 0.2937, 0.8788, 0.9241], ["O", 0.253, 0.602, 0.2565], ["Zr", 0.2155, 0.1879, 0.7341], ["Hf", 0.4176, 0.7122, 0.2983], ["O", 0.4562, 0.1534, 0.3611], ["O", 0.9619, 0.7572, 0.6234], ["Zr", 0.7885, 0.0491, 0.6561], ["O", 0.1448, 0.0216, 0.4235], ["O", 0.9275, 0.6911, 0.1538], ["Hf", 0.6542, 0.1619, 0.4202], ["N", 0.3693, 0.0984, 0.7969], ["O", 0.5372, 0.2239, 0.5615], ["N", 0.6789, 0.0063, 0.4929], ["O", 0.4323, 0.7638, 0.1076], ["O", 0.268, 0.2799, 0.0724], ["O", 0.1866, 0.7871, 0.6651], ["O", 0.8189, 0.9729, 0.9991], ["O", 0.6689, 0.1592, 0.0179], ["Zr", 0.3209, 0.9234, 0.7432], ["Zr", 0.8288, 0.9153, 0.4034], ["Zr", 0.8062, 0.1209, 0.1472], ["O", 0.4263, 0.0649, 0.0741], ["O", 0.7639, 0.2388, 0.5737], ["N", 0.1427, 0.8242, 0.1251], ["O", 0.9308, 0.9827, 0.5398], ["Zr", 0.7885, 0.5741, 0.7816], ["N", 0.9324, 0.1608, 0.732], ["Hf", 0.6189, 0.3101, 0.7038], ["O", 0.688, 0.5017, 0.0412], ["O", 0.8657, 0.9352, 0.7782], ["N", 0.0671, 0.3058, 0.2483], ["N", 0.0111, 0.0524, 0.1301], ["O", 0.2491, 0.8025, 0.4218], ["Zr", 0.9396, 0.6135, 0.4947], ["Hf", 0.3978, 0.3818, 0.9715], ["O", 0.296, 0.3136, 0.3276], ["Zr", 0.337, 0.994, 0.4004], ["Zr", 0.9531, 0.0706, 0.8849], ["Hf", 0.15, 0.4829, 0.81], ["O", 0.57, 0.9353, 0.9383], ["Zr", 0.7539, 0.7005, 0.2481], ["Zr", 0.2707, 0.7279, 0.0065], ["N", 0.4973, 0.3392, 0.1276], ["Hf", 0.5249, 0.1111, 0.8991], ["O", 0.2901, 0.5622, 0.7114], ["O", 0.6476, 0.0609, 0.2346], ["Zr", 0.0798, 0.2868, 0.0542], ["Zr", 0.4019, 0.3162, 0.4826], ["N", 0.7773, 0.3216, 0.1775], ["N", 0.4627, 0.8932, 0.3042], ["N", 0.5561, 0.4791, 0.6454], ["N", 0.9838, 0.7813, 0.3949], ["Zr", 0.027, 0.7595, 0.7914], ["Hf", 0.0827, 0.7043, 0.2593], ["O", 0.1414, 0.6605, 0.8884], ["O", 0.9434, 0.4097, 0.4947], ["Hf", 0.8977, 0.3612, 0.318], ["O", 0.2777, 0.3482, 0.8377], ["O", 0.6636, 0.875, 0.6916], ["Hf", 0.0876, 0.8828, 0.5337], ["Hf", 0.9461, 0.8568, 0.0748], ["Zr", 0.6248, 0.4298, 0.2203], ["Hf", 0.1978, 0.9986, 0.0454], ["Hf", 0.6266, 0.5628, 0.4825], ["Hf", 0.5686, 0.6417, 0.0328], ["N", 0.5448, 0.312, 0.8788], ["N", 0.6328, 0.6712, 0.854], ["N", 0.5746, 0.6161, 0.2339], ["O", 0.6742, 0.7911, 0.0909], ["Hf", 0.0587, 0.1213, 0.295], ["O", 0.8685, 0.7305, 0.8963], ["N", 0.406, 0.5685, 0.9494], ["Zr", 0.2947, 0.661, 0.5596], ["N", 0.4768, 0.6809, 0.4727], ["N", 0.8679, 0.1601, 0.3371], ["O", 0.8991, 0.2275, 0.9902], ["O", 0.8348, 0.8941, 0.2256], ["Hf", 0.717, 0.8519, 0.867], ["O", 0.1625, 0.0085, 0.6842], ["O", 0.3222, 0.4841, 0.4772], ["O", 0.4093, 0.9563, 0.5587], ["O", 0.6517, 0.1226, 0.7648], ["Zr", 0.1815, 0.4593, 0.3552], ["O", 0.4324, 0.7639, 0.6913], ["O", 0.2416, 0.073, 0.2196], ["Zr", 0.4718, 0.6011, 0.766], ["O", 0.2802, 0.2192, 0.5689], ["O", 0.0971, 0.3444, 0.6988], ["O", 0.0491, 0.9075, 0.9212], ["O", 0.7757, 0.5865, 0.5994], ["O", 0.9793, 0.5577, 0.7452], ["N", 0.7804, 0.3879, 0.7968]]}, "run_times": ["r²SCAN and HSE06 on the channel's crystal in our DFT code (4 atoms): 11 s on 16 vCPUs (Intel Xeon).", "melt, quench and vibrations of the glass with PET-MAD, 6 runs (104 atoms): 1,840 to 3,046 s each on 4 vCPUs (AMD EPYC).", "r²SCAN relaxation of the glass in our DFT code, 6 runs (104 atoms): 248 to 1,018 s each on 16 vCPUs (Intel Xeon).", "levels of the glass in our DFT code, once with HSE06 and twice with dielectric-dependent PBE0, 6 runs (104 atoms): 419 to 1,537 s each on 16 vCPUs (Intel Xeon).", "melt and quench of the insulator on the channel with PET-MAD, 10 runs (285 atoms): 787 to 1,950 s each on 16 vCPUs (AMD EPYC).", "r²SCAN relaxation of the stack in our DFT code, 10 runs (375 atoms): 430 to 2,099 s each on 16 vCPUs (Intel Xeon)."]}